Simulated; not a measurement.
{"material": "amorphous Sb₂₇As₁₈Se₅₅", "family": "infrared chalcogenide glasses", "design": {"base": "Se", "second": "Sb", "second_percent": 27, "third": "As", "third_percent": 18, "fourth": null, "fourth_percent": 0}, "nominal_atomic_percent": {"As": 18.0, "Sb": 27.0, "Se": 55.0}, "method": "One cell of this glass, which learned potentials quenched from the melt and DFT then relaxed. One cell's values scatter about the glass's. The melts were cooled under a load, which was chosen to bring six trial glasses near their measured densities. So fast a quench leaves more disorder than a real glass has, and the composition may really crystallise or unmix. The cells were relaxed in r²SCAN+rVV10 at one k-point, without spin, first by VASP and then more tightly by our DFT code, which moved this cell's atoms by up to 0.64 Å. The density, the neighbours, the spectrum and HSE06's levels are our DFT code's, of the cells as it left them. The moduli, the formation energy and any dielectric constant are VASP's, of the cells as VASP had left them. A cell counts as relaxed if no force is over 0.15 eV/Å. A learned potential proposes how the ions follow a strain or a field, and directions in which it slides are pinned. That can leave one cell's modulus a fifth too high. The moduli are Voigt's averages, an upper bound. Neighbours are counted within 0.4 Å of the sum of their covalent radii but not across four-membered rings, and their means are over the atoms. The mean bond length averages each kind of bond's median. The formation energy is from the elements' crystals and molecules, whose runs had their own cutoff and k-meshes, with no correction. The electrons' responses are plain r²SCAN's. The spectrum is our DFT code's, of independent electrons on a 2×2×2 mesh, with the empty bands raised by HSE06's shift. Tauc's line is fitted where α is 100,000 to 400,000 per cm. The index is at 1550 nm, from that spectrum alone. The index leaves out the defects' absorption, below the Tauc gap or under 0.25 eV in r²SCAN. From that cut up to the foot of the range of Tauc's fit, or to 0.2 eV above the cut if that is higher, ε₂ is capped by a curve of Tauc's form, (1 − cut/E)², which is scaled to meet the spectrum there, so that ε₂ falls to zero with no step. That shape is a choice. The cut, and the share of ε₂ that the cap keeps, are the whole glass's. A nearly gapless cell's index can be a fifth from the others'. In plain r²SCAN this cell's gap is 0.86 eV at Γ, but 0.75 eV on the spectrum's mesh, so a gap at Γ overstates its band gap.", "check_against_measurements": {"summary": "Against measurements on chalcogenide films and glasses, this method's mean error, and its root-mean-square error in a change, were: density 3% low and 4% (32 cases, and 1 with no value); Young's modulus 14% low and 20% (32 cases); index 7% high and 11% (18 cases); dielectric constant κ 4% high and 24% (8 cases, and 2 with no value); Tauc gap 22% low and 29% (27 cases). Over amorphous materials of all sorts, they were 1% high and 2% for 50 bond lengths, and 1% high and 13% for 53 coordination numbers. Between like materials the Tauc gap did no better than predicting no change. There were too few cases to judge dielectric constant κ. No formation energy or thermal conductivity was compared. The check didn't have the cap on the spectrum, or our DFT code's relaxation, spectra and levels, so the errors with those are untested.", "properties": {"density": {"bar": "met", "least_change_taken_as_resolved": "10%"}, "Young's modulus": {"bar": "missed, with an error in a change of 20%, against a bar of 13% and 44% for predicting no change", "least_change_taken_as_resolved": "22%"}, "refractive index": {"bar": "missed, with an error in a change of 11%, against a bar of 3.5% and 22% for predicting no change", "least_change_taken_as_resolved": "13%"}, "mean bond length": {"bar": "missed, with an error in a change of 2.7% among films, against a bar of 2% and 22% for predicting no change", "least_change_taken_as_resolved": "4%"}, "mean coordination number": {"bar": "missed, with an error in a change of 13% (15% among films), against a bar of 10% and 69% for predicting no change", "least_change_taken_as_resolved": "17%"}}, "failed": {"Tauc gap, between like materials": "an error in a change of 29%, against a bar of 9% and 24% for predicting no change"}}, "atoms_in_the_cell": {"As": 18, "Sb": 28, "Se": 56}, "density_g_per_cm3": 5.077, "youngs_modulus_gpa": null, "mean_coordination": 2.608, "mean_bond_length_angstrom": 2.578, "formation_energy_ev_per_atom": -0.126, "static_dielectric_constant": 25.709, "refractive_index": 3.29, "tauc_gap_ev": 1.21, "bulk_modulus_gpa": null, "shear_modulus_gpa": null, "electronic_dielectric_constant": 10.662, "hse06_gap_between_levels_at_gamma_ev": 1.179, "failures": [], "structure_from_the_learned_potential": {"cubic_cell_side_angstrom": 14.292, "positions_angstrom": {"As": [[6.789, 5.584, 9.343], [3.612, 3.206, 0.717], [7.954, 3.726, 8.175], [3.451, 8.308, 0.714], [0.186, 7.585, 12.683], [5.158, 6.535, 0.344], [1.736, 1.794, 13.998], [13.442, 4.613, 0.105], [1.731, 6.637, 10.982], [12.535, 6.066, 12.532], [3.536, 5.089, 13.391], [7.099, 9.796, 8.272], [0.885, 6.371, 0.498], [4.935, 10.158, 1.501], [8.339, 9.25, 0.89], [10.697, 7.387, 3.059], [11.212, 2.82, 11.023], [8.677, 10.246, 10.23]], "Sb": [[1.806, 10.826, 12.149], [4.247, 13.794, 12.252], [12.523, 10.302, 10.116], [9.638, 7.177, 9.443], [11.623, 10.101, 5.69], [6.44, 11.387, 13.317], [5.068, 10.279, 5.347], [2.267, 7.868, 3.951], [11.606, 0.364, 8.177], [5.942, 0.782, 4.778], [4.591, 2.4, 7.799], [7.667, 4.334, 1.16], [2.584, 5.084, 2.912], [14.254, 13.146, 0.277], [1.544, 4.669, 7.605], [12.957, 13.15, 3.687], [3.426, 8.139, 7.972], [5.703, 13.017, 8.345], [10.078, 13.737, 11.878], [10.4, 1.646, 0.696], [13.614, 5.698, 4.414], [8.2, 11.948, 5.621], [12.724, 2.152, 4.765], [0.72, 12.721, 8.535], [11.843, 9.928, 0.454], [2.162, 1.518, 4.261], [5.166, 3.504, 11.884], [9.29, 4.225, 4.722]], "Se": [[10.508, 1.74, 6.156], [0.169, 10.508, 0.326], [10.723, 12.574, 5.542], [0.161, 5.245, 9.772], [3.513, 8.862, 12.696], [8.502, 6.263, 3.176], [10.365, 11.358, 8.974], [9.832, 4.004, 14.051], [11.432, 6.833, 5.298], [2.84, 12.451, 14.069], [6.99, 4.534, 6.139], [11.018, 10.982, 12.59], [4.211, 13.701, 6.279], [3.588, 10.983, 3.293], [13.833, 0.01, 6.795], [13.412, 4.085, 6.613], [7.273, 5.035, 11.644], [10.099, 4.806, 8.399], [3.614, 12.018, 10.509], [0.704, 7.512, 5.952], [9.404, 1.493, 10.189], [14.115, 7.693, 2.195], [8.137, 2.518, 2.956], [3.339, 3.808, 5.044], [4.203, 0.761, 2.811], [0.657, 2.788, 2.617], [5.142, 5.678, 2.574], [7.065, 8.901, 13.115], [4.761, 7.695, 5.364], [11.751, 12.915, 1.371], [7.924, 13.923, 7.299], [1.067, 13.328, 2.615], [4.52, 4.737, 9.139], [7.656, 12.287, 11.034], [8.373, 11.644, 0.713], [6.638, 8.968, 2.64], [12.022, 1.233, 12.881], [13.628, 10.703, 4.139], [7.182, 13.147, 3.56], [8.539, 8.175, 7.258], [5.753, 2.263, 14.23], [12.069, 7.711, 9.107], [8.478, 0.32, 13.749], [12.92, 2.191, 9.486], [2.474, 1.318, 11.748], [5.456, 8.694, 9.638], [2.091, 2.184, 8.314], [1.462, 8.759, 9.805], [0.536, 3.498, 12.789], [3.106, 10.537, 7.025], [11.088, 7.451, 13.809], [5.598, 0.931, 9.765], [13.757, 10.582, 7.735], [11.681, 3.825, 3.088], [13.547, 12.927, 10.62], [9.933, 9.586, 3.6]]}}, "structure_relaxed_by_dft": {"cubic_cell_side_angstrom": 14.427, "positions_angstrom": {"As": [[6.908, 5.499, 9.628], [3.547, 3.3, 0.59], [8.147, 3.672, 8.512], [3.482, 8.345, 0.416], [0.266, 7.561, 12.758], [5.248, 6.559, 0.365], [1.71, 1.756, 14.13], [13.542, 4.671, 0.057], [1.84, 6.775, 10.958], [12.685, 6.107, 12.595], [3.749, 5.099, 13.354], [7.234, 9.905, 8.185], [1.019, 6.269, 0.368], [4.802, 10.229, 1.428], [8.352, 9.348, 0.878], [10.712, 7.685, 3.195], [11.089, 2.815, 11.396], [8.757, 10.458, 10.159]], "Sb": [[1.933, 10.6, 11.98], [4.171, 13.696, 12.422], [12.624, 10.344, 10.206], [9.622, 7.319, 9.653], [11.646, 10.455, 5.685], [6.487, 11.278, 13.141], [5.104, 10.382, 5.338], [2.485, 7.828, 3.631], [11.963, 0.216, 8.757], [5.826, 0.747, 4.703], [4.584, 2.429, 7.965], [7.9, 4.791, 1.495], [2.645, 4.651, 2.819], [14.331, 13.129, 14.4], [1.584, 4.664, 7.671], [12.986, 13.323, 3.427], [3.753, 8.15, 7.955], [5.722, 13.172, 8.261], [9.981, 13.984, 12.666], [10.344, 1.91, 1.125], [13.822, 5.923, 4.418], [8.273, 12.257, 5.659], [12.745, 2.347, 4.919], [0.694, 12.865, 8.379], [11.82, 10.0, 0.255], [2.023, 1.187, 4.095], [5.544, 3.382, 12.235], [9.524, 4.237, 5.085]], "Se": [[10.507, 1.919, 6.122], [14.398, 10.538, 0.162], [10.746, 12.945, 5.483], [0.226, 5.431, 9.772], [3.904, 8.928, 12.564], [8.579, 6.551, 3.463], [10.55, 11.464, 8.969], [9.985, 4.196, 0.004], [11.756, 7.249, 5.341], [2.753, 12.397, 14.153], [7.139, 4.209, 6.405], [10.971, 10.748, 12.427], [4.147, 13.789, 6.234], [3.272, 10.577, 3.314], [13.831, 0.186, 6.897], [13.553, 4.344, 6.674], [7.57, 4.998, 11.915], [10.207, 4.958, 8.645], [3.43, 12.149, 10.467], [1.076, 7.703, 5.733], [9.447, 1.186, 10.656], [0.211, 7.779, 2.121], [8.272, 2.791, 3.143], [3.359, 3.422, 4.963], [4.107, 0.496, 2.71], [0.632, 2.72, 2.546], [5.144, 5.703, 2.614], [7.351, 8.85, 13.107], [5.211, 7.848, 5.64], [11.805, 13.108, 1.104], [7.855, 14.271, 7.264], [0.957, 13.356, 2.363], [4.637, 4.614, 9.505], [7.663, 12.453, 11.029], [8.246, 11.729, 0.604], [6.525, 8.951, 2.483], [11.955, 1.35, 13.244], [13.589, 10.904, 4.008], [7.177, 13.282, 3.543], [8.74, 8.238, 7.362], [5.752, 2.387, 0.306], [12.131, 7.818, 9.489], [8.331, 0.644, 14.408], [12.796, 2.466, 9.752], [2.696, 1.371, 11.956], [5.693, 8.83, 9.667], [2.056, 2.245, 8.49], [1.51, 8.881, 9.749], [0.508, 3.449, 12.919], [3.248, 10.557, 7.136], [11.656, 7.339, 14.4], [5.484, 0.828, 9.819], [13.867, 10.742, 7.671], [11.822, 4.102, 3.249], [13.628, 13.369, 10.474], [9.845, 9.867, 3.696]]}}, "structure_as_vasp_had_left_it": {"cubic_cell_side_angstrom": 14.408, "positions_angstrom": {"As": [[6.762, 5.592, 9.484], [3.6, 3.259, 0.621], [7.977, 3.747, 8.356], [3.483, 8.326, 0.435], [0.216, 7.576, 12.737], [5.249, 6.54, 0.359], [1.714, 1.745, 14.102], [13.475, 4.676, 0.083], [1.83, 6.781, 10.971], [12.614, 6.12, 12.573], [3.726, 5.072, 13.361], [7.301, 9.93, 8.267], [0.962, 6.273, 0.369], [4.836, 10.174, 1.464], [8.378, 9.212, 1.015], [10.752, 7.597, 3.253], [11.158, 2.859, 11.215], [8.797, 10.422, 10.262]], "Sb": [[1.915, 10.613, 11.967], [4.19, 13.722, 12.383], [12.677, 10.468, 10.289], [9.604, 7.253, 9.717], [11.674, 10.403, 5.767], [6.649, 11.459, 13.444], [5.075, 10.412, 5.343], [2.4, 7.799, 3.609], [11.718, 0.412, 8.342], [5.856, 0.809, 4.728], [4.595, 2.391, 7.941], [7.75, 4.499, 1.377], [2.65, 4.676, 2.826], [0.026, 13.153, 0.012], [1.614, 4.665, 7.67], [13.022, 13.302, 3.501], [3.79, 8.166, 7.979], [5.667, 13.108, 8.236], [9.992, 13.883, 12.018], [10.353, 1.639, 0.736], [13.744, 5.847, 4.454], [8.232, 12.176, 5.591], [12.725, 2.295, 4.936], [0.672, 12.86, 8.486], [11.883, 10.113, 0.391], [2.03, 1.22, 4.126], [5.514, 3.442, 12.124], [9.352, 4.37, 4.946]], "Se": [[10.58, 1.902, 6.349], [0.066, 10.555, 0.227], [10.729, 12.864, 5.497], [0.236, 5.408, 9.778], [3.898, 8.95, 12.578], [8.582, 6.437, 3.424], [10.54, 11.506, 9.077], [9.749, 3.958, 14.172], [11.667, 7.111, 5.441], [2.802, 12.426, 14.161], [6.998, 4.538, 6.299], [11.081, 11.042, 12.568], [4.122, 13.81, 6.224], [3.273, 10.575, 3.307], [13.861, 0.133, 6.858], [13.557, 4.291, 6.693], [7.395, 5.229, 11.806], [10.1, 4.893, 8.617], [3.476, 12.122, 10.469], [1.043, 7.62, 5.748], [9.355, 1.502, 10.357], [0.144, 7.773, 2.128], [8.207, 2.67, 3.161], [3.34, 3.495, 4.997], [4.138, 0.605, 2.725], [0.632, 2.737, 2.56], [5.149, 5.693, 2.616], [7.263, 8.961, 13.241], [5.268, 7.888, 5.693], [11.871, 13.069, 1.168], [7.849, 14.154, 7.254], [1.018, 13.355, 2.449], [4.53, 4.578, 9.496], [7.627, 12.42, 11.08], [8.535, 11.601, 0.813], [6.526, 8.944, 2.616], [11.97, 1.25, 13.033], [13.628, 10.872, 4.096], [7.162, 13.319, 3.508], [8.78, 8.25, 7.422], [5.837, 2.383, 0.239], [12.069, 7.784, 9.644], [8.388, 0.309, 13.945], [12.911, 2.318, 9.665], [2.655, 1.38, 11.908], [5.697, 8.893, 9.709], [2.064, 2.188, 8.396], [1.515, 8.887, 9.755], [0.506, 3.476, 12.941], [3.207, 10.551, 7.142], [11.561, 7.433, 14.296], [5.498, 0.792, 9.81], [13.829, 10.711, 7.741], [11.733, 3.984, 3.251], [13.647, 13.16, 10.598], [9.897, 9.778, 3.712]]}}, "notes_on_the_results": {"why_null": "Values of youngs_modulus_gpa, bulk_modulus_gpa and shear_modulus_gpa that aren't known to be sound are left out."}, "run_times": ["melt and quench on a learned NEP in LAMMPS, and an anneal on PET-MAD-S 1.6, 6 runs (98 to 102 atoms): 990 to 1,109 s each on 4 vCPUs (AMD EPYC).", "r²SCAN+rVV10 relaxation in our DFT code, 6 runs (98 to 102 atoms): 72 to 207 s each on 8 vCPUs (AMD EPYC).", "r²SCAN optical spectrum and HSE06 levels in our DFT code, 6 runs (98 to 102 atoms): 114 to 248 s each on 16 vCPUs (AMD EPYC, Intel Xeon)."]}